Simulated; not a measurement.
{"formula": "K3Al2(AsO4)3", "space_group": "Pna2_1", "property": "electric field gradients and quadrupole couplings", "method": {"name": "r²SCAN", "program": "dft", "known_error": "In our tests on 74 crystals, 83 quadrupole couplings of various elements lay typically 10% from the measured ones, and within 25% four times in five, though small ones can be far off."}, "notes": ["The gradients are for atoms at rest. Vzz is the tensor's principal value of largest size. A coupling is the size of eQVzz/h, for the isotope's tabulated quadrupole moment Q (Stone, IAEA, INDC(NDS)-0833, 2021). A site's number counts its element's sites in the structure's order.", "The remaining notes are on the crystal's structure and ground state.", "The gap in r²SCAN is typically 20 to 30% too narrow, by our tests."], "values": {"sites": {"K1": {"Vzz_1e21_V_per_m2": -1.72, "asymmetry": 0.76, "isotope": "39K", "quadrupole_coupling_size_MHz": 2.51, "highest_NQR_line_MHz": 1.37}, "K2": {"Vzz_1e21_V_per_m2": 0.58, "asymmetry": 0.74, "isotope": "39K", "quadrupole_coupling_size_MHz": 0.847, "highest_NQR_line_MHz": 0.461}, "K3": {"Vzz_1e21_V_per_m2": -1.48, "asymmetry": 0.49, "isotope": "39K", "quadrupole_coupling_size_MHz": 2.16, "highest_NQR_line_MHz": 1.12}, "Al1": {"Vzz_1e21_V_per_m2": -0.47, "asymmetry": 0.64, "isotope": "27Al", "quadrupole_coupling_size_MHz": 1.68, "highest_NQR_line_MHz": 0.472}, "Al2": {"Vzz_1e21_V_per_m2": -0.98, "asymmetry": 0.71, "isotope": "27Al", "quadrupole_coupling_size_MHz": 3.46, "highest_NQR_line_MHz": 0.961}, "As1": {"Vzz_1e21_V_per_m2": -8.01, "asymmetry": 0.11, "Vzz_axis": "towards a neighbouring O", "isotope": "75As", "quadrupole_coupling_size_MHz": 60.2, "highest_NQR_line_MHz": 30.2}, "As2": {"Vzz_1e21_V_per_m2": -9.65, "asymmetry": 0.12, "Vzz_axis": "towards a neighbouring O", "isotope": "75As", "quadrupole_coupling_size_MHz": 72.5, "highest_NQR_line_MHz": 36.4}, "As3": {"Vzz_1e21_V_per_m2": -11.4, "asymmetry": 0.65, "Vzz_axis": "at 32° to its shortest bond (to O)", "isotope": "75As", "quadrupole_coupling_size_MHz": 85.5, "highest_NQR_line_MHz": 45.7}, "O1": {"Vzz_1e21_V_per_m2": 12.3, "asymmetry": 0.27, "isotope": "17O", "quadrupole_coupling_size_MHz": 7.6, "highest_NQR_line_MHz": 2.25}, "O2": {"Vzz_1e21_V_per_m2": 12.7, "asymmetry": 0.14, "isotope": "17O", "quadrupole_coupling_size_MHz": 7.87, "highest_NQR_line_MHz": 2.35}, "O3": {"Vzz_1e21_V_per_m2": 12.3, "asymmetry": 0.24, "isotope": "17O", "quadrupole_coupling_size_MHz": 7.63, "highest_NQR_line_MHz": 2.26}, "O4": {"Vzz_1e21_V_per_m2": 13.3, "asymmetry": 0.07, "isotope": "17O", "quadrupole_coupling_size_MHz": 8.26, "highest_NQR_line_MHz": 2.48}, "O5": {"Vzz_1e21_V_per_m2": 11.1, "asymmetry": 0.31, "isotope": "17O", "quadrupole_coupling_size_MHz": 6.9, "highest_NQR_line_MHz": 2.03}, "O6": {"Vzz_1e21_V_per_m2": 14.0, "asymmetry": 0.05, "isotope": "17O", "quadrupole_coupling_size_MHz": 8.68, "highest_NQR_line_MHz": 2.6}, "O7": {"Vzz_1e21_V_per_m2": 14.0, "asymmetry": 0.03, "isotope": "17O", "quadrupole_coupling_size_MHz": 8.66, "highest_NQR_line_MHz": 2.6}, "O8": {"Vzz_1e21_V_per_m2": 11.5, "asymmetry": 0.2, "isotope": "17O", "quadrupole_coupling_size_MHz": 7.1, "highest_NQR_line_MHz": 2.11}, "O9": {"Vzz_1e21_V_per_m2": 12.3, "asymmetry": 0.31, "isotope": "17O", "quadrupole_coupling_size_MHz": 7.59, "highest_NQR_line_MHz": 2.23}, "O10": {"Vzz_1e21_V_per_m2": 12.5, "asymmetry": 0.25, "isotope": "17O", "quadrupole_coupling_size_MHz": 7.71, "highest_NQR_line_MHz": 2.29}, "O11": {"Vzz_1e21_V_per_m2": 12.2, "asymmetry": 0.16, "isotope": "17O", "quadrupole_coupling_size_MHz": 7.56, "highest_NQR_line_MHz": 2.26}, "O12": {"Vzz_1e21_V_per_m2": 13.4, "asymmetry": 0.09, "isotope": "17O", "quadrupole_coupling_size_MHz": 8.28, "highest_NQR_line_MHz": 2.48}}}, "structure": {"cell": {"a": 8.84, "b": 17.465, "c": 8.692}, "sites": [["K", "4a", 0.0091, 0.097, 0], ["K", "4a", 0.0497, 0.8548, 0.0317], ["K", "4a", 0.1788, 0.4895, 0.7235], ["Al", "4a", 0.1319, 0.3324, 0.1855], ["Al", "4a", 0.1523, 0.6605, 0.1947], ["As", "4a", 0.1559, 0.2845, 0.8404], ["As", "4a", 0.2069, 0.6864, 0.8292], ["As", "4a", 0.2356, 0.9974, 0.7555], ["O", "4a", 0.0187, 0.29, 0.7045], ["O", "4a", 0.0247, 0.6584, 0.8072], ["O", "4a", 0.0686, 0.2906, 0.0139], ["O", "4a", 0.0742, 0.0314, 0.6867], ["O", "4a", 0.1203, 0.5628, 0.2205], ["O", "4a", 0.171, 0.1269, 0.2528], ["O", "4a", 0.2115, 0.8488, 0.3091], ["O", "4a", 0.2089, 0.4216, 0.1423], ["O", "4a", 0.2176, 0.1923, 0.8339], ["O", "4a", 0.2201, 0.779, 0.7701], ["O", "4a", 0.2346, 0.6913, 0.0221], ["O", "4a", 0.233, 0.9735, 0.9398]], "relaxed_in": "r²SCAN", "starting_structure": "a measured one from the Crystallography Open Database"}, "ground_state": {"method": "r²SCAN", "program": "dft", "energy_above_hull_meV_per_atom": 9, "magnetic_order": "none"}, "notes_on_the_results": {"notes": ["By Löwdin's projections, As1's p orbital along the axis of Vzz holds 0.65 electrons, and the two across it 0.67 each on average; As2's p orbital along the axis of Vzz holds 0.66 electrons, and the two across it 0.66 each on average; As3's p orbital along the axis of Vzz holds 0.66 electrons, and the two across it 0.68 each on average. These counts move charge from anions to cations, so they compare only between sites with like neighbours, and to about 0.03 electron. In our tests an imbalance of under 0.2 electron followed the gradient poorly."]}, "run_times": {"this_property": ["r²SCAN single point with electric field gradients (80 atoms, 36 k-points): 1.9 min on 16 vCPUs (AMD EPYC).", "r²SCAN single point (80 atoms, 36 k-points): 2.3 min on 16 vCPUs (AMD EPYC).", "Together these used 67 vCPU-minutes."]}}